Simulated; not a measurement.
{"formula": "HfB2O5", "space_group": "P2_1/c", "property": "electronic permittivity and Born charges", "method": {"name": "HSE06 perturbation theory, with the ions held, on the structure from r²SCAN", "program": "dft", "known_error": "In our tests of HSE06 on 19 crystals without moments, the electronic permittivity was typically 2% from the measured one, and at worst 35% too low."}, "notes": ["The indices and the reflectance, at normal incidence, hold well below the gap and above the vibrations, and the polarisability is by Clausius and Mossotti's relation. A single permittivity is a mean over directions, and the single index and the reflectance follow from the mean electronic permittivity. The principal indices are listed lowest first, and the birefringence is their spread.", "Tensors have x along a and y in the plane of a and b, and a Born tensor is that of the atom at its site's listed position, with a row for each direction of the field. An element's sites are numbered in the structure's order.", "The structure's stability wasn't tested in HSE06.", "The values leave out spin–orbit coupling.", "The remaining notes are on the crystal's structure and ground state.", "The gap in r²SCAN is typically 20 to 30% too narrow, by our tests."], "structure": {"cell": {"a": 4.384, "b": 6.906, "c": 8.97, "beta": 90.72}, "sites": [["Hf", "4e", 0.0012, 0.1123, 0.1707], ["B", "4e", 0.4643, 0.0869, 0.6664], ["B", "4e", 0.4727, 0.7293, 0.5764], ["O", "4e", 0.2132, 0.5903, 0.8206], ["O", "4e", 0.2315, 0.5971, 0.532], ["O", "4e", 0.3051, 0.1551, 0.8082], ["O", "4e", 0.3294, 0.6047, 0.1503], ["O", "4e", 0.3471, 0.2217, 0.5547]], "relaxed_in": "r²SCAN", "starting_structure": "a calculated one from the Materials Project"}, "values": {"electronic_permittivity": 3.61, "refractive_index": 1.9, "principal_refractive_indices": [1.889, 1.904, 1.911], "birefringence": 0.022, "reflectance_below_the_gap": 0.096, "electronic_polarisability_Å3_per_formula_unit": 7.55, "electronic_permittivity_tensor": [[3.62, 0, -0.04], [0, 3.62, 0], [-0.04, 0, 3.6]], "born_charges_e": [{"site": "Hf", "mean": 4.86, "tensor": [[4.85, 0.07, -0.2], [-0.1, 4.89, -0.11], [-0.28, 0.28, 4.82]]}, {"site": "B1", "mean": 2.46, "tensor": [[2.7, 0.07, -0.03], [0.1, 2.54, -0.18], [0.2, -0.19, 2.15]]}, {"site": "B2", "mean": 2.73, "tensor": [[2.78, 0.17, 0.11], [0.03, 2.48, 0.32], [0, 0.35, 2.93]]}, {"site": "O1", "mean": -2.06, "tensor": [[-2.5, 0.04, -0.38], [0.05, -2.23, -0.5], [-0.3, -0.56, -1.43]]}, {"site": "O2", "mean": -2.09, "tensor": [[-2.11, -0.68, -0.41], [-0.68, -1.75, 0.06], [-0.4, 0.25, -2.42]]}, {"site": "O3", "mean": -1.97, "tensor": [[-2.02, -0.19, -0.2], [-0.17, -1.84, -0.08], [-0.17, 0.07, -2.04]]}, {"site": "O4", "mean": -1.97, "tensor": [[-1.78, 0.06, 0.56], [0.01, -2.38, 0.44], [0.53, 0.44, -1.74]]}, {"site": "O5", "mean": -1.97, "tensor": [[-1.92, 0.38, 0.55], [0.4, -1.7, 0.31], [0.42, 0.37, -2.28]]}]}, "ground_state": {"method": "r²SCAN", "program": "dft", "energy_above_hull_meV_per_atom": 0, "magnetic_order": "none"}, "run_times": {"this_property": ["HSE06 single point (32 atoms, 12 k-points): 21 s on 16 vCPUs (AMD EPYC).", "HSE06 DFPT permittivity and Born charges with their ground state (32 atoms, 12 k-points): 6.6 min on 16 vCPUs (AMD EPYC).", "Together these used 1.9 vCPU-hours."]}}